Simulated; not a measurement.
{"material": "amorphous SiO₂/largely crystalline HfO₂ with an oxide layer of 75% Nb and 25% Ba", "family": "dipole layers between amorphous silica and largely crystalline hafnia", "design": {"dopant": "Nb", "codopant": "Ba", "share": 25}, "added_cations_1e14_per_cm2": {"Ba": 1.81, "Nb": 5.44}, "method": "Learned potentials made this structure. NEP89 quenched the two films, and PET-MAD relaxed them, and then, with every mass set to 25 u, melted the middle of the stack at 5000 K, held it at 3200 K for 4.5 ps, cooled it to 1400 K in 9 ps and then to 100 K, and relaxed it. r²SCAN at 500 eV (PAW, Γ point, dipole correction) then relaxed it for up to 12 steps, towards 0.12 eV/Å. Atoms tagged 0 stayed where the potentials put them, and those tagged 2 moved as one body. The undoped stacks' and crystalline oxides' values were calculated beforehand in the DFT code, with the same PAW files. A threshold shift is the vacuum step of a blank, which is the same stack with a layer of HfO₂, less this stack's.", "check_against_measurements": "This method missed its check: for six elements, differences between mean shifts were 0.32 V off, where 0.25 was allowed and predicting no change gives 0.44. That supports a large change's direction, and not its size. The other quantities are unchecked. No measured shift was compared for Ba. No measured shift was compared for Nb.", "limits": "There is no silicon channel, gate metal or fixed charge, and the layer was put at the interface by hand. The potentials have no explicit long-range electrostatics. PET-MAD's energies favour large dipoles more than r²SCAN's do, so it probably exaggerates differences between layers. The slab's free faces can set its gap. The melt's height is fixed by an assumed volume for each oxide, which the added thickness mostly repeats.", "note": "This is one small glass. Its step scatters from glass to glass by 0.6 to 1.2 V, depending on the layer, so only the mean of many is a prediction. A state's shares are as the DFT code divides it among the atoms, and another division would give other shares.", "zero_of_the_shifts": "The blank only adds HfO₂ to HfO₂, which should shift nothing, yet its vacuum step lies 0.26 ± 0.05 V from that of the stack with no layer, for an unknown cause. So the zero of these shifts is unsure by about that much, and those from the blank were mostly more negative than the measured ones.", "threshold_shift_of_all_cells_V": {"mean": -0.672, "standard_error": 0.066, "cells": 127, "mean_from_the_stack_with_no_layer": -0.406}, "r2SCAN": {"vacuum_step_hafnia_less_silica_eV": 0.091, "slab_gap_eV": 2.277, "highest_filled_state_shares": {"Si": 0.07, "O": 0.93, "Hf": 0.0, "Nb": 0.0, "Ba": 0.0}, "lowest_empty_state_shares": {"Si": 0.01, "O": 0.31, "Hf": 0.01, "Nb": 0.67, "Ba": 0.0}, "threshold_shift_V": -1.923, "largest_force_left_eV_per_angstrom": 0.077, "dopants": {"Ba": {"effective_coordination_number": 5.55, "oxygen_bond_angstrom": 2.688, "share_of_its_oxygens_on_Si": 0.54, "share_of_its_oxygens_on_Hf": 0.08}, "Nb": {"effective_coordination_number": 4.57, "oxygen_bond_angstrom": 1.917, "share_of_its_oxygens_on_Si": 0.27, "share_of_its_oxygens_on_Hf": 0.36}}, "Si_O_Si_bridges": 43, "oxygens_on_one_Si": 9, "O_O_bonds": 0}, "structure_from_the_learned_potentials": {"cell_angstrom": [10.5, 10.5, 30.0], "elements": "Si O O O O Si O Si O O O O O O O O Si O O O O Si Si O Si Si Si Si O O O O O O O O O Si O O O Si Si O O O Si O Si Si Si Si O O Si O O O O O O O Si Si O O Si Si O Si O O Hf O O O Hf O O Hf O Hf Hf Hf O O O Hf Hf Hf O O O O O O O O O O O Hf O Hf Hf O O O Hf Hf O Hf O Hf O O O O O Hf Hf O O O O O Hf O O O O Hf Hf O Hf O O O O O O O Hf Hf O O Nb O O O O O O Ba O Nb O Nb Nb O O O O Ba O O Nb O Nb", "tags": "1111100110011010000000000111011101111111110010011001101101101011000000012121111111212112121212121221222211211111112122222122211122122111222212221111111111111111111111111", "positions_angstrom": [[0.414, 7.06, 13.022], [5.723, 3.604, 10.82], [8.817, 0.546, 16.502], [1.376, 5.895, 12.465], [4.13, 10.33, 10.563], [8.188, 0.898, 6.889], [1.486, 5.811, 5.24], [3.03, 1.001, 10.79], [7.31, 5.336, 12.07], [5.612, 6.841, 7.236], [10.018, 4.666, 8.499], [3.424, 7.644, 18.996], [4.776, 1.212, 16.679], [2.063, 1.444, 7.86], [8.808, 9.181, 10.386], [3.98, 1.221, 5.911], [5.26, 0.381, 6.482], [0.76, 6.857, 7.555], [5.217, 0.581, 8.083], [10.128, 4.132, 5.993], [8.543, 2.496, 7.216], [6.962, 6.324, 8.035], [1.515, 7.2, 6.149], [6.756, 0.891, 6.077], [4.861, 9.972, 9.191], [1.696, 4.94, 11.215], [9.923, 3.247, 9.962], [10.076, 9.998, 16.596], [9.312, 0.175, 5.915], [3.519, 2.294, 10.031], [5.324, 6.732, 13.296], [10.372, 6.646, 14.47], [3.102, 7.544, 6.363], [9.699, 7.213, 11.933], [3.129, 1.131, 12.391], [0.71, 0.751, 12.973], [6.275, 9.435, 9.801], [0.194, 9.854, 13.56], [1.662, 0.312, 10.182], [10.311, 1.852, 9.238], [6.85, 5.593, 9.48], [1.994, 1.627, 13.491], [1.259, 4.335, 5.953], [4.125, 8.691, 8.498], [1.416, 5.809, 9.85], [7.865, 5.227, 7.17], [2.407, 1.551, 6.23], [7.222, 8.018, 12.164], [6.931, 6.612, 13.025], [0.943, 5.465, 8.376], [9.067, 4.085, 7.248], [7.737, 9.16, 9.173], [1.095, 8.555, 13.096], [0.387, 9.993, 7.779], [8.739, 8.512, 11.852], [0.283, 10.007, 15.141], [1.448, 0.438, 5.534], [8.394, 3.567, 10.325], [3.211, 4.468, 11.261], [7.754, 7.709, 8.468], [0.544, 3.745, 10.972], [8.077, 10.421, 8.234], [7.031, 4.532, 10.683], [4.214, 3.805, 10.093], [0.643, 8.482, 5.596], [5.111, 9.277, 6.158], [0.287, 9.986, 6.156], [4.492, 8.036, 7.041], [2.027, 2.975, 5.496], [0.948, 0.635, 8.78], [1.867, 4.512, 7.456], [9.19, 9.588, 12.976], [8.395, 9.695, 23.222], [2.976, 6.182, 14.969], [4.514, 9.688, 24.708], [5.893, 2.744, 20.828], [9.937, 0.893, 20.674], [0.937, 4.534, 19.047], [0.712, 10.353, 17.694], [2.083, 6.148, 19.558], [5.934, 6.195, 20.83], [4.748, 8.025, 20.626], [0.56, 0.934, 24.318], [2.222, 9.459, 19.106], [7.28, 0.946, 22.938], [8.68, 6.165, 21.065], [0.627, 2.516, 20.461], [5.812, 0.941, 24.332], [7.432, 6.22, 19.426], [3.152, 6.179, 23.227], [3.297, 9.618, 21.09], [1.705, 9.681, 24.746], [6.216, 4.476, 18.855], [4.514, 6.183, 24.709], [3.403, 6.217, 21.123], [1.707, 6.178, 24.746], [0.965, 7.805, 19.082], [6.96, 6.195, 24.76], [1.709, 2.68, 24.745], [8.645, 4.419, 19.134], [4.564, 4.438, 22.744], [0.562, 7.932, 24.323], [4.56, 0.936, 22.746], [0.561, 4.431, 24.322], [2.224, 2.923, 19.271], [0.679, 9.836, 20.499], [4.517, 2.69, 24.701], [3.068, 9.474, 17.091], [7.356, 2.685, 19.456], [10.065, 7.974, 20.604], [6.587, 9.594, 17.283], [4.655, 0.823, 20.506], [10.284, 6.031, 17.049], [10.021, 4.425, 20.581], [9.807, 0.946, 22.735], [3.4, 2.668, 20.998], [9.812, 7.94, 22.739], [4.564, 7.931, 22.75], [9.764, 9.695, 24.693], [5.811, 4.441, 24.334], [8.398, 6.194, 23.227], [4.514, 9.668, 19.061], [7.282, 7.943, 22.942], [6.96, 2.692, 24.754], [6.957, 9.692, 24.751], [8.677, 9.684, 21.125], [4.844, 4.478, 20.601], [6.004, 9.694, 21.044], [2.034, 0.931, 22.93], [9.766, 6.189, 24.7], [8.656, 2.714, 21.103], [8.396, 2.695, 23.223], [3.15, 9.682, 23.229], [0.655, 6.17, 20.979], [7.288, 9.7, 19.488], [3.456, 4.539, 19.128], [9.809, 4.443, 22.738], [2.038, 7.93, 22.937], [7.282, 4.448, 22.943], [2.034, 4.431, 22.932], [2.942, 0.994, 19.026], [9.768, 2.691, 24.695], [5.813, 7.938, 24.336], [3.15, 2.683, 23.224], [2.633, 0.966, 14.866], [4.3, 4.547, 8.741], [4.674, 6.498, 15.158], [9.318, 8.544, 16.571], [4.774, 6.657, 17.119], [1.715, 3.148, 13.569], [7.651, 6.766, 14.443], [6.175, 1.003, 19.123], [8.609, 0.903, 19.196], [5.141, 9.729, 13.216], [6.134, 7.883, 19.044], [9.082, 6.755, 16.012], [5.603, 4.749, 15.479], [4.838, 8.507, 17.464], [6.924, 0.813, 16.472], [2.18, 2.564, 17.209], [7.517, 6.287, 17.28], [6.602, 0.722, 14.743], [7.142, 2.631, 17.239], [1.171, 4.427, 15.583], [8.495, 4.516, 15.702], [8.593, 8.007, 19.253], [3.017, 0.929, 16.73], [4.886, 8.464, 15.454], [7.002, 4.505, 16.681]]}, "structure_after_r2SCAN": {"cell_angstrom": [10.5, 10.5, 30.0], "elements": "Si O O O O Si O Si O O O O O O O O Si O O O O Si Si O Si Si Si Si O O O O O O O O O Si O O O Si Si O O O Si O Si Si Si Si O O Si O O O O O O O Si Si O O Si Si O Si O O Hf O O O Hf O O Hf O Hf Hf Hf O O O Hf Hf Hf O O O O O O O O O O O Hf O Hf Hf O O O Hf Hf O Hf O Hf O O O O O Hf Hf O O O O O Hf O O O O Hf Hf O Hf O O O O O O O Hf Hf O O Nb O O O O O O Ba O Nb O Nb Nb O O O O Ba O O Nb O Nb", "tags": "1111100110011010000000000111011101111111110010011001101101101011000000012121111111212112121212121221222211211111112122222122211122122111222212221111111111111111111111111", "positions_angstrom": [[0.176, 6.776, 13.166], [5.685, 3.536, 10.742], [8.307, 0.124, 16.561], [1.244, 5.78, 12.485], [4.121, 10.347, 10.546], [8.188, 0.898, 6.889], [1.486, 5.811, 5.24], [3.008, 1.0, 10.785], [7.227, 5.203, 12.067], [5.612, 6.841, 7.236], [10.018, 4.666, 8.499], [2.863, 7.124, 18.932], [4.318, 0.764, 16.823], [2.063, 1.444, 7.86], [8.707, 9.089, 10.485], [3.98, 1.221, 5.911], [5.26, 0.381, 6.482], [0.76, 6.857, 7.555], [5.217, 0.581, 8.083], [10.128, 4.132, 5.993], [8.543, 2.496, 7.216], [6.962, 6.324, 8.035], [1.515, 7.2, 6.149], [6.756, 0.891, 6.077], [4.861, 9.972, 9.191], [1.658, 4.905, 11.218], [9.902, 3.211, 9.954], [9.64, 9.701, 16.643], [9.312, 0.175, 5.915], [3.458, 2.304, 10.026], [5.135, 6.451, 13.308], [10.079, 6.149, 14.506], [3.102, 7.544, 6.363], [9.547, 7.069, 12.007], [3.037, 1.06, 12.383], [0.664, 0.344, 12.934], [6.262, 9.422, 9.787], [-0.005, 9.62, 13.719], [1.653, 0.29, 10.168], [10.297, 1.832, 9.208], [6.856, 5.574, 9.471], [1.851, 1.32, 13.506], [1.259, 4.335, 5.953], [4.125, 8.691, 8.498], [1.403, 5.79, 9.857], [7.865, 5.227, 7.17], [2.407, 1.551, 6.23], [7.048, 7.846, 12.23], [6.748, 6.416, 13.058], [0.943, 5.465, 8.376], [9.067, 4.085, 7.248], [7.73, 9.153, 9.196], [0.853, 8.243, 13.474], [0.387, 9.993, 7.779], [8.568, 8.357, 11.932], [-0.026, 10.018, 15.274], [1.448, 0.438, 5.534], [8.371, 3.529, 10.281], [3.173, 4.437, 11.309], [7.754, 7.709, 8.468], [0.536, 3.691, 10.942], [8.077, 10.421, 8.234], [6.987, 4.47, 10.645], [4.158, 3.817, 10.092], [0.643, 8.482, 5.596], [5.111, 9.277, 6.158], [0.287, 9.986, 6.156], [4.492, 8.036, 7.041], [2.027, 2.975, 5.496], [0.948, 0.635, 8.78], [1.867, 4.512, 7.456], [9.005, 9.388, 13.103], [7.754, 9.194, 23.225], [2.775, 5.552, 14.882], [3.873, 9.187, 24.711], [5.261, 2.249, 20.83], [9.341, 0.399, 20.688], [0.345, 4.013, 19.039], [0.176, 9.957, 17.846], [1.463, 5.653, 19.519], [5.311, 5.713, 20.849], [4.137, 7.517, 20.634], [-0.081, 0.432, 24.322], [1.654, 8.996, 19.136], [6.639, 0.445, 22.942], [8.05, 5.631, 21.06], [0.021, 2.015, 20.458], [5.171, 0.44, 24.335], [6.829, 5.74, 19.45], [2.511, 5.678, 23.231], [2.686, 9.107, 21.084], [1.064, 9.18, 24.749], [5.665, 4.011, 18.902], [3.873, 5.681, 24.712], [2.763, 5.72, 21.102], [1.066, 5.677, 24.75], [0.411, 7.363, 19.144], [6.319, 5.693, 24.763], [1.068, 2.178, 24.748], [8.089, 3.916, 19.044], [3.923, 3.937, 22.747], [-0.078, 7.43, 24.326], [3.92, 0.435, 22.75], [-0.08, 3.93, 24.325], [1.634, 2.409, 19.284], [0.088, 9.358, 20.548], [3.876, 2.189, 24.704], [2.52, 9.025, 17.075], [6.748, 2.197, 19.478], [9.488, 7.503, 20.626], [6.07, 9.09, 17.333], [4.074, 0.331, 20.526], [10.078, 5.763, 17.117], [9.413, 3.921, 20.563], [9.166, 0.444, 22.738], [2.77, 2.196, 21.012], [9.171, 7.439, 22.742], [3.924, 7.43, 22.753], [9.124, 9.194, 24.696], [5.17, 3.94, 24.337], [7.757, 5.693, 23.231], [3.946, 9.155, 19.073], [6.642, 7.442, 22.945], [6.319, 2.191, 24.757], [6.316, 9.191, 24.754], [8.072, 9.191, 21.138], [4.225, 3.994, 20.606], [5.392, 9.188, 21.063], [1.393, 0.43, 22.934], [9.125, 5.688, 24.704], [8.037, 2.243, 21.095], [7.755, 2.194, 23.226], [2.509, 9.181, 23.232], [0.029, 5.662, 20.943], [6.712, 9.203, 19.532], [2.863, 4.032, 19.105], [9.168, 3.942, 22.741], [1.397, 7.428, 22.941], [6.641, 3.947, 22.946], [1.393, 3.929, 22.936], [2.435, 0.514, 19.052], [9.127, 2.19, 24.698], [5.172, 7.437, 24.34], [2.509, 2.182, 23.227], [2.507, 0.545, 14.806], [4.202, 4.637, 8.794], [4.419, 6.019, 15.15], [9.043, 8.193, 16.442], [4.379, 6.164, 17.116], [1.43, 2.802, 13.655], [7.429, 6.474, 14.495], [5.599, 0.504, 19.148], [8.02, 0.405, 19.208], [4.659, 9.323, 13.269], [5.57, 7.393, 19.071], [8.794, 6.369, 16.088], [5.475, 4.349, 15.477], [4.297, 8.008, 17.486], [6.406, 0.323, 16.556], [1.64, 2.026, 17.203], [7.187, 5.855, 17.3], [6.087, 0.236, 14.83], [6.691, 2.164, 17.268], [0.781, 3.978, 15.685], [8.324, 4.105, 15.789], [8.042, 7.524, 19.263], [2.568, 0.451, 16.733], [4.395, 8.002, 15.484], [6.806, 4.033, 16.735]]}, "run_times": ["melt and quench of 2 cells with the learned potential PET-MAD, 64 runs (169 atoms): 2,236 to 5,344 s each on 4 vCPUs (AMD EPYC, Intel Xeon).", "r²SCAN relaxation, 127 runs (169 atoms): 127 to 1,087 s each on 16 vCPUs (AMD EPYC, Intel Xeon).", "HSE06 single point, 4 runs (169 atoms): 777 to 958 s each on 16 vCPUs (Intel Xeon)."]}